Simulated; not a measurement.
{"formula": "Hf3Zn3N", "space_group": "Fd-3m", "property": "a calculation that gave no result", "of": {"calculation": "the Boltzmann equation for a metal", "settings": {"spin-orbit": false, "functional": "r2SCAN"}}, "method": {"name": "An attempt at harmonic phonons and their coupling to the electrons by linear response in r²SCAN, without spin–orbit coupling, and then at the Boltzmann equation", "program": "dft"}, "structure": {"origin_choice": 2, "cell": {"a": 11.941}, "sites": [["Hf", "48f", 0.4385, 0.125, 0.125], ["Zn", "16c", 0, 0, 0], ["Zn", "32e", 0.2065, 0.2065, 0.2065], ["N", "16d", 0.5, 0.5, 0.5]], "relaxed_in": "r²SCAN", "starting_structure": "a calculated one from the Materials Project"}, "ground_state": {"method": "r²SCAN", "program": "dft", "energy_above_hull_meV_per_atom": 0, "magnetic_order": "none"}, "notes_on_the_results": {"notes": ["It was stopped before it finished."]}, "run_times": {"this_calculation": ["r²SCAN single point, 2 runs (28 atoms): 10 s (3×3×3 k-mesh) and 22 s (6×6×6 k-mesh) on 4 vCPUs.", "r²SCAN relaxation (28 atoms, 5×5×5 k-mesh, 2 steps): 24 s on 4 vCPUs (Intel Xeon 6975P-C).", "r²SCAN DFPT electron–phonon coupling with its ground state, Boltzmann resistivity and Eliashberg equations, unfinished (28 atoms, 108 k-points, 4-point q-mesh): 20 h on 60 vCPUs (Intel Xeon).", "Together these used 1200 vCPU-hours."]}}